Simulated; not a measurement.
{"formula": "VI2", "space_group": "R-3m", "property": "magnetic ground state among collinear orders", "method": {"name": "r²SCAN+U+rVV10 (U = 1 eV on V)", "program": "dft", "known_error": "On oxides and halides with a U in our tests, it told rightly whether a magnet has a net moment or is an antiferromagnet in 158 of 184, missed measured ordered moments by 0.3 μB on average, and gave an order to 10 of 11 that really have none. Its competing phases and elements may have used any of our builds. Put on one zero, their energies agreed within 0.13 meV per atom in nine of ten, but about one magnetic run in fifty ended in another state."}, "notes": ["The moments are spins alone, and a site's is that within a sphere whose radius is about 0.4 of its atom's shortest bond.", "A label such as V1 counts that element's sites, in the structure's order.", "The values with spin–orbit coupling rest on a further run, with no atom moved and the spins started along c. All the others leave it out.", "In our tests on five chlorides and bromides, the gap in r²SCAN with a U was up to 1.5 eV too narrow."], "caution": "Some of these results are doubtful; see the notes after them.", "values": {"magnetic_order": "antiferromagnetic", "kind_of_order_is_decided_in_this_method": false, "net_moment_μB_per_formula_unit": 0.0, "site_moments_μB": {"V1": [2.69, -2.69], "V2": [2.69, -2.69], "I1": 0.0, "I2": 0.0}, "with_spin_orbit": {"sizes_of_spin_moments_μB": {"V": 2.7}}, "without_it_on_the_same_k_points": {"sizes_of_spin_moments_μB": {"V": 2.69}}, "list_of_orders": [{"order": "parallel spins", "energy_meV_per_magnetic_atom": 0}, {"order": "spins opposed in none of the V1–V1 pairs at 4.10 Å, none of the V2–V2 pairs at 4.10 Å and half of the V1–V2 pairs at 7.15 Å", "energy_meV_per_magnetic_atom": 0.2}, {"order": "spins opposed in none of the V1–V1 pairs at 4.10 Å, none of the V2–V2 pairs at 4.10 Å and all of the V1–V2 pairs at 7.15 Å", "energy_meV_per_magnetic_atom": 0.5}, {"order": "the ground state's order (spins opposed in 1/3 of the V1–V1 pairs at 4.10 Å, 1/3 of the V2–V2 pairs at 4.10 Å and 1/6 of the V1–V2 pairs at 7.15 Å)", "energy_meV_per_magnetic_atom": 1.1}]}, "structure": {"cell": {"a": 4.083, "c": 40.653}, "sites": [["V", "3a", 0, 0, 0], ["V", "3b", 0, 0, 0.5], ["I", "6c", 0, 0, 0.1268], ["I", "6c", 0, 0, 0.2934]], "relaxed_in": "r²SCAN+U+rVV10 (U = 1 eV on V)", "starting_structure": "a calculated one from the Open Quantum Materials Database"}, "ground_state": {"method": "r²SCAN+U+rVV10", "program": "dft", "energy_above_hull_meV_per_atom": 0}, "notes_on_the_results": {"notes": ["The lowest orders lie so close that the rougher and the final runs rank them differently, so the kind of order isn't decided.", "By their coarse meshes of k-points, the list's energies can be several meV off.", "Spins are opposed in 1/3 of the V1–V1 pairs at 4.08 Å and in 1/3 of the V2–V2 pairs at 4.08 Å. The spins form (012) layers 3.5 Å apart, two up and two down.", "This is the lowest state found from ten collinear starts. The list's distances and energies, per V, are from rougher runs with fewer k-points, on the structure relaxed from parallel spins. With the two compared states relaxed and with the full k-points, this state lies 1.6 meV per V below parallel spins. The list leaves out further states, from +1.9 up.", "In its magnetic order, a distortion strains the crystal by up to 0.4% and shifts atoms by up to 0.02 Å, which is averaged out in the structure that is given."]}}